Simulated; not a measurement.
{"formula": "V2IrPd3", "space_group": "Pmm2", "property": "plasma frequency and Fermi velocity", "method": {"name": "r²SCAN", "program": "The DFT code and BoltzTraP2 26.3.1", "known_error": "In our tests on 28 metals, its plasma frequencies missed the measured ones by 13% in the median and were mostly too high, most of all in the magnets Fe and FeSn, at 1.7 and 2.6 times the measured."}, "notes": ["BoltzTraP2 interpolated the bands from 5005 irreducible k-points. The sums over the Fermi surface are at 300 K, without spin–orbit coupling. The plasma frequency is Drude's, unscreened. All electrons are taken to have one mean free path λ, which isn't calculated. Correlations that make electrons heavier are left out.", "These are the figures of the magnetic order that is given, and can change much with that order.", "The remaining notes are on the crystal's structure and ground state.", "r²SCAN can give a metal moments that are too large, or that the real one lacks, and can choose the wrong order."], "caution": "The crystal's structure or ground state is in some doubt; see the notes after the results.", "structure": {"cell": {"a": 2.746, "b": 3.722, "c": 8.362}, "sites": [["V", "1a", 0, 0, 0], ["V", "1d", 0.5, 0.5, 0.4842], ["Ir", "1a", 0, 0, 0.3398], ["Pd", "1a", 0, 0, 0.6622], ["Pd", "1d", 0.5, 0.5, 0.1596], ["Pd", "1d", 0.5, 0.5, 0.837]], "relaxed_in": "r²SCAN", "starting_structure": "a calculated one from the Open Quantum Materials Database"}, "values": {"plasma_frequency_eV": 2.83, "rms_fermi_velocity_1e5_m_per_s": 2.48, "resistivity_times_mean_free_path_1e-16_ohm_m2": 18.5, "lowest_plasma_frequency_eV": 2.32, "highest_plasma_frequency_eV": 3.59, "resistivity_times_mean_free_path_along_best_axis_1e-16_ohm_m2": 13.3, "resistivity_times_mean_free_path_along_worst_axis_1e-16_ohm_m2": 24.5}, "ground_state": {"method": "r²SCAN", "program": "dft", "energy_above_hull_meV_per_atom": 78, "magnetic_order": "antiferromagnetic", "kind_of_order_is_decided_in_this_method": false}, "notes_on_the_results": {"notes": ["The plasma frequency is 3.59 eV along a, 2.42 along b and 2.32 along c, with a root mean square of 2.83. On their own k-mesh, these sums have 0.71 states per eV and atom at the Fermi level.", "The resistivity times λ is 13.3 × 10⁻¹⁶ Ω m² along a, 21.8 along b and 24.5 along c, with a harmonic mean of 18.5.", "The remaining notes are on the crystal's structure and ground state.", "The magnetic order is undecided, since the lowest states are too close to rank with confidence."]}, "run_times": {"this_property": ["r²SCAN single point with band energies, 45 runs (24 atoms, 288 k-points, spin-polarised): from 90 s (bands at 135 k-points) to 10 min (bands at 234 k-points) on 16 vCPUs, summing to 3.9 h.", "BoltzTraP2, band interpolation and Boltzmann transport, 5 runs (24 atoms): from 4 s (28 bands, 54 irreducible k-points) to 26 s (30 bands, 1,872 irreducible k-points) on 4 vCPUs (Intel Xeon), summing to 48 s.", "BoltzTraP2, band interpolation and Boltzmann transport (24 atoms, 30 bands, 5,005 irreducible k-points): 99 s on 32 vCPUs (Intel Xeon).", "Together these used 64 vCPU-hours."]}}